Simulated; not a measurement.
{"formula": "LiB3O5", "space_group": "Pna2_1", "property": "Bader charges", "method": {"name": "r²SCAN, with Bader's analysis of the density", "program": "our DFT code", "known_error": "In our tests on over 100 crystals, our DFT code's and VASP's mean charges of an element differed by 0.01 e in the median, and by about 0.3 e at most, in perchlorates, where our DFT code's match a calculation with all the electrons."}, "notes": ["A Bader charge is not an oxidation state: in a salt it's usually smaller, and in an alloy it also counts how the atoms share the space.", "Our own script averages the atoms' charges, and gives any maximum of the density on a bond between two like atoms of a non-metal or metalloid to those atoms.", "The remaining notes are on the crystal's structure and ground state.", "The gap in r²SCAN is typically 20 to 30% too narrow, by our tests."], "values": {"mean_charges_e": {"Li": 0.91, "B": 2.44, "O": -1.64}, "mean_basin_volumes_Å3": {"Li": 3.3, "B": 1.4, "O": 14.5}}, "structure": {"cell": {"a": 8.383, "b": 7.346, "c": 5.188}, "sites": [["Li", "4a", 0.0826, 0.0685, 0], ["B", "4a", 0.0093, 0.6647, 0.1368], ["B", "4a", 0.1575, 0.7486, 0.7591], ["B", "4a", 0.195, 0.4422, 0.9407], ["O", "4a", 0.0589, 0.7986, 0.963], ["O", "4a", 0.0854, 0.5033, 0.1412], ["O", "4a", 0.1164, 0.2941, 0.7934], ["O", "4a", 0.1601, 0.8733, 0.5637], ["O", "4a", 0.2405, 0.5901, 0.7596]], "relaxed_in": "r²SCAN", "starting_structure": "a measured one from the Crystallography Open Database"}, "ground_state": {"method": "r²SCAN", "program": "our DFT code", "energy_above_hull_meV_per_atom": 0, "magnetic_order": "none"}, "run_times": {"this_property": ["Our DFT code, r²SCAN single point with Bader charges (36 atoms, 120 k-points): 21 s on 16 vCPUs (AMD EPYC)."]}}